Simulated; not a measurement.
{"formula": "MgZrAgSn", "space_group": "Pmmm", "property": "electric field gradients and quadrupole couplings", "method": {"name": "r²SCAN", "program": "dft", "known_error": "In our tests on 74 crystals, 83 quadrupole couplings of various elements lay typically 10% from the measured ones, and within 25% four times in five, though small ones can be far off."}, "notes": ["The gradients are for atoms at rest. Vzz is the tensor's principal value of largest size. A coupling is the size of eQVzz/h, for the isotope's tabulated quadrupole moment Q (Stone, IAEA, INDC(NDS)-0833, 2021).", "Spin–orbit coupling is left out, which can move the gradients at and beside Sn. In our tests it moved some heavy elements' by next to nothing, and Bi's in Bi₂Se₃ by over half."], "caution": "Some of these results are doubtful; see the notes after them.", "values": {"sites": {"Mg": {"Vzz_1e21_V_per_m2": 1.47, "asymmetry": 0.76, "Vzz_axis": "along a", "isotope": "25Mg", "quadrupole_coupling_size_MHz": 7.09, "highest_NQR_line_MHz": 1.95}, "Zr": {"Vzz_1e21_V_per_m2": -1.39, "asymmetry": 0.4, "isotope": "91Zr", "quadrupole_coupling_size_MHz": 5.93, "highest_NQR_line_MHz": 1.73}, "Ag": {"Vzz_1e21_V_per_m2": 7.56, "asymmetry": 0.65}, "Sn": {"Vzz_1e21_V_per_m2": 22.2, "asymmetry": 0.16}}}, "structure": {"cell": {"a": 4.152, "b": 4.238, "c": 4.649}, "sites": [["Mg", "1a", 0, 0, 0], ["Zr", "1g", 0, 0.5, 0.5], ["Ag", "1f", 0.5, 0.5, 0], ["Sn", "1d", 0.5, 0, 0.5]], "relaxed_in": "r²SCAN", "starting_structure": "a calculated one from the Alexandria database"}, "ground_state": {"method": "r²SCAN", "program": "dft", "energy_above_hull_meV_per_atom": 88, "magnetic_order": "none"}, "notes_on_the_results": {"notes": ["At Zr, Ag and Sn, a coarser mesh of k-points may change the gradient by up to a quarter, or by 0.04 × 10²¹ V/m² where it is small."]}, "run_times": {"this_property": ["r²SCAN single point with electric field gradients, 2 runs (4 atoms): 22 s (4,732 k-points) and 27 s (12,274 k-points) on 16 vCPUs (Intel Xeon)."]}}